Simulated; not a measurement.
{"series": "surface segregation, as the face changes (dopant: B; crystal: Ge; cover: none)", "what_changes": "the face", "about": "These values are gathered from the members' own records, and the series may have further members that aren't given here. A pair of members is compared in the methods that have both. The methods disagree on it if two put it in opposite orders, each by more than any stated margin, and it's otherwise too close to tell if one is within that margin. Signs are counted likewise. A percentage is null where the mean size is within the margin. Agreement between methods doesn't show that they're right.", "quantities": [{"quantity": "the segregation energy from a deep layer to the lowest site in the outermost layer of the atoms that it replaces, with any cover left in place, in eV", "methods_and_checks": ["Plane-wave PAW DFT on slabs in the DFT code, with no zero-point terms. The structures were relaxed with r²SCAN+rVV10, and any other method is a single point on those. This sort of step missed our check against measurements. Against 6 measured segregation enthalpies on Si(001) and Ge(001), r²SCAN+rVV10 was off by 0.29 eV on average (53% of their mean size), and too low in 4. On the same structures the error was 0.30 eV (53%) in HSE06-D3(BJ), 0.26 eV (47%) in rev-vdW-DF2, 0.28 eV (51%) in RPBE. Of 9 differences over 0.3 eV between those cases, r²SCAN+rVV10 had the right sign in 8, and was off by 0.39 eV (72%) on average. The references are all one laboratory's, from growth that may not have reached equilibrium, and no compound was checked. RPBE has no dispersion term, so can put a state that dispersion binds, as it does a large adsorbed molecule, far too high. The methods' agreement is therefore also counted without it. "], "members": [{"member": "(001)-2×1, in a cell of four dimers", "note": "Its own record lists a doubt.", "r²SCAN+rVV10": 0.06, "HSE06-D3(BJ)": 0.07, "rev-vdW-DF2": 0.45, "RPBE": 0.49}, {"member": "(111)-2×2 with adatoms", "r²SCAN+rVV10": 1.22, "HSE06-D3(BJ)": 1.21, "rev-vdW-DF2": 1.38, "RPBE": 1.29}], "agreement": {"margin": 0.03, "all methods but RPBE": {"on_each_member's_sign": {"agree": 2, "disagree": 0}, "on_each_pair's_order": {"agree": 1, "disagree": 0}}, "all methods": {"on_each_member's_sign": {"agree": 2, "disagree": 0}, "on_each_pair's_order": {"agree": 1, "disagree": 0}}, "HSE06-D3(BJ) against r²SCAN+rVV10": {"on_each_member's_sign": {"agree": 2, "disagree": 0}, "on_each_pair's_order": {"agree": 1, "disagree": 0}, "mean_difference": 0.0, "mean_absolute_difference_as_percent_of_the_mean_size": 1.6, "mean_absolute_difference_in_changes_between_members_as_percent_of_their_mean_size": 1.7}, "rev-vdW-DF2 against r²SCAN+rVV10": {"on_each_member's_sign": {"agree": 2, "disagree": 0}, "on_each_pair's_order": {"agree": 1, "disagree": 0}, "mean_difference": 0.275, "mean_absolute_difference_as_percent_of_the_mean_size": 43.0, "mean_absolute_difference_in_changes_between_members_as_percent_of_their_mean_size": 19.8}, "RPBE against r²SCAN+rVV10": {"on_each_member's_sign": {"agree": 2, "disagree": 0}, "on_each_pair's_order": {"agree": 1, "disagree": 0}, "mean_difference": 0.25, "mean_absolute_difference_as_percent_of_the_mean_size": 39.1, "mean_absolute_difference_in_changes_between_members_as_percent_of_their_mean_size": 31.0}}}, {"quantity": "the segregation energy from a deep layer to the lowest site in the second outermost layer of the atoms that it replaces, with any cover left in place, in eV", "methods_and_checks": ["Plane-wave PAW DFT on slabs in the DFT code, with no zero-point terms. The structures were relaxed with r²SCAN+rVV10, and any other method is a single point on those. This sort of step missed our check against measurements. Against 6 measured segregation enthalpies on Si(001) and Ge(001), r²SCAN+rVV10 was off by 0.29 eV on average (53% of their mean size), and too low in 4. On the same structures the error was 0.30 eV (53%) in HSE06-D3(BJ), 0.26 eV (47%) in rev-vdW-DF2, 0.28 eV (51%) in RPBE. Of 9 differences over 0.3 eV between those cases, r²SCAN+rVV10 had the right sign in 8, and was off by 0.39 eV (72%) on average. The references are all one laboratory's, from growth that may not have reached equilibrium, and no compound was checked. RPBE has no dispersion term, so can put a state that dispersion binds, as it does a large adsorbed molecule, far too high. The methods' agreement is therefore also counted without it. "], "members": [{"member": "(001)-2×1, in a cell of four dimers", "note": "Its own record lists a doubt.", "r²SCAN+rVV10": 0.0, "HSE06-D3(BJ)": -0.02, "rev-vdW-DF2": 0.27, "RPBE": 0.29}, {"member": "(111)-2×2 with adatoms", "r²SCAN+rVV10": 0.24, "HSE06-D3(BJ)": 0.18, "rev-vdW-DF2": 0.62, "RPBE": 0.56}], "agreement": {"margin": 0.03, "all methods but RPBE": {"on_each_member's_sign": {"agree": 1, "disagree": 0, "too_close_to_tell": 1}, "on_each_pair's_order": {"agree": 1, "disagree": 0}}, "all methods": {"on_each_member's_sign": {"agree": 1, "disagree": 0, "too_close_to_tell": 1}, "on_each_pair's_order": {"agree": 1, "disagree": 0}}, "HSE06-D3(BJ) against r²SCAN+rVV10": {"on_each_member's_sign": {"agree": 1, "disagree": 0, "too_close_to_tell": 1}, "on_each_pair's_order": {"agree": 1, "disagree": 0}, "mean_difference": -0.04, "mean_absolute_difference_as_percent_of_the_mean_size": 33.3, "mean_absolute_difference_in_changes_between_members_as_percent_of_their_mean_size": 16.7}, "rev-vdW-DF2 against r²SCAN+rVV10": {"on_each_member's_sign": {"agree": 1, "disagree": 0, "too_close_to_tell": 1}, "on_each_pair's_order": {"agree": 1, "disagree": 0}, "mean_difference": 0.325, "mean_absolute_difference_as_percent_of_the_mean_size": 270.8, "mean_absolute_difference_in_changes_between_members_as_percent_of_their_mean_size": 45.8}, "RPBE against r²SCAN+rVV10": {"on_each_member's_sign": {"agree": 1, "disagree": 0, "too_close_to_tell": 1}, "on_each_pair's_order": {"agree": 1, "disagree": 0}, "mean_difference": 0.305, "mean_absolute_difference_as_percent_of_the_mean_size": 254.2, "mean_absolute_difference_in_changes_between_members_as_percent_of_their_mean_size": 12.5}}}]}